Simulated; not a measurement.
{"material": "amorphous Si₅₀K₃₀P₁₂Na₈ oxide", "nominal_atomic_percent": {"K": 12.05, "Na": 3.21, "O": 59.84, "P": 4.82, "Si": 20.08}, "how_its_cells_were_made": "The learned potential PET-MAD-S 1.6 cooled 6 melts of about 100 atoms (starting temperature 3900 to 4500 K) at 85 to 98 K/ps, with its pressure corrected to DFT's, to 45% of their starting temperature, and then to 300 K in a few ps. VASP, in r²SCAN+rVV10 without spin, then relaxed each glass's atoms and volume at 0 K. Springs kept the hot anions from pairing. So fast a quench leaves more disorder than a real glass has, and the composition may really crystallise or unmix.", "cell": "Number 1 of 6. One cell's values scatter about the glass's.", "atoms_in_the_cell": {"K": 12, "Na": 3, "O": 60, "P": 5, "Si": 20}, "structure": {"method": "A learned potential's quench, last relaxed in r²SCAN+rVV10 by our DFT code.", "cubic_cell_side_angstrom": 11.614, "positions_angstrom": {"K": [[1.92, 7.44, 7.06], [1.5, 1.89, 9.39], [7.9, 5.35, 3.28], [2.99, 0.67, 1.7], [3.46, 5.67, 10.48], [11.39, 9.9, 9.02], [8.46, 7.39, 10.2], [5.34, 8.8, 4.8], [2.81, 9.0, 10.74], [2.77, 7.79, 2.61], [7.71, 10.56, 0.68], [5.37, 1.79, 6.34]], "Na": [[11.29, 7.17, 3.77], [9.1, 8.83, 6.3], [9.84, 0.99, 7.06]], "O": [[10.67, 10.45, 6.42], [8.38, 4.64, 9.33], [10.94, 0.48, 10.56], [4.76, 10.38, 7.26], [0.42, 1.5, 6.94], [10.61, 8.76, 11.16], [8.89, 0.53, 3.46], [2.91, 0.53, 7.13], [6.04, 7.33, 2.78], [9.86, 2.63, 0.01], [2.86, 4.37, 5.28], [9.44, 2.97, 4.33], [9.83, 4.39, 7.12], [4.51, 7.29, 0.73], [5.9, 6.95, 7.2], [6.94, 8.09, 0.55], [9.41, 6.87, 7.41], [4.15, 5.23, 3.2], [7.8, 5.41, 6.1], [7.07, 2.44, 3.62], [10.34, 6.16, 0.17], [0.44, 8.68, 5.23], [0.49, 4.11, 11.53], [1.26, 11.07, 5.3], [10.9, 10.41, 3.91], [10.5, 11.42, 1.5], [4.76, 2.61, 2.92], [2.31, 1.8, 4.99], [2.36, 3.37, 2.84], [6.05, 0.61, 2.15], [0.56, 1.68, 0.85], [0.42, 3.67, 4.56], [7.11, 9.57, 6.36], [5.24, 1.51, 8.86], [10.86, 3.61, 2.22], [3.65, 11.2, 9.54], [4.0, 7.56, 8.74], [11.0, 5.0, 9.38], [7.07, 11.28, 8.39], [3.46, 6.99, 5.06], [6.09, 6.47, 9.66], [11.35, 1.36, 3.53], [8.38, 0.72, 10.3], [5.96, 0.39, 10.79], [5.36, 5.04, 5.47], [2.13, 9.75, 8.01], [10.1, 2.52, 9.05], [9.97, 5.94, 5.09], [6.04, 3.93, 10.51], [6.47, 5.62, 0.97], [7.45, 2.37, 8.88], [6.6, 3.0, 1.28], [6.22, 8.83, 8.79], [0.88, 6.73, 10.86], [1.32, 10.81, 0.32], [7.95, 1.37, 5.9], [3.55, 1.75, 11.07], [4.27, 4.13, 0.87], [6.11, 4.36, 7.86], [0.35, 7.67, 1.77]], "P": [[5.94, 7.24, 1.27], [5.49, 7.43, 8.7], [9.33, 5.75, 6.43], [6.15, 2.04, 2.44], [0.02, 10.11, 5.32]], "Si": [[6.29, 5.46, 6.71], [3.94, 5.53, 4.81], [6.94, 3.86, 9.17], [10.9, 2.92, 3.69], [11.26, 3.0, 0.77], [9.72, 1.57, 10.37], [6.83, 0.91, 9.44], [1.62, 0.85, 6.17], [6.33, 10.05, 7.63], [11.31, 7.61, 0.34], [4.48, 0.88, 10.17], [9.81, 4.11, 8.74], [11.47, 5.46, 10.87], [3.84, 3.89, 2.4], [8.34, 1.73, 4.45], [3.32, 10.77, 7.99], [5.86, 4.24, 0.45], [10.41, 0.1, 3.09], [0.08, 0.12, 0.4], [1.98, 3.28, 4.47]]}}, "density": {"method": "The volume that VASP's r²SCAN+rVV10 gave after the learned potential's quench.", "known_error": "It was 4% from the measured density (root mean square) in 45 oxide glasses and dense films.", "g_per_cm3": 2.35}, "thermal_conductivity": {"method": "Calculated by the harmonic theory of Allen and Feldman, in r²SCAN+rVV10 without spin, by our plane-wave PAW DFT code. That relaxed the cell's atoms again at its volume, to 0.003 eV/Å, and found its force constants by perturbation theory, at 500 eV and Γ. They were interpolated to 4×4×4 wavevectors, with the long-ranged forces of the Born charges. A mode's diffusivity sums its couplings to the others by the heat flux, and we gave that sum's delta function a Gaussian's standard deviation of 1.3 meV, which is four spacings of the lower half of the modes. The modes have Bose–Einstein statistics, and the structure is frozen at every temperature. Anharmonicity, the long free paths of sound waves, any electrons' heat and a film's interfaces are left out.", "known_error": "It usually reads low, and it failed its check on films. For about 55 bulk oxide glasses at room temperature, it gave a median 0.8 of the measured value, and 0.65 to 1.1 for eight in ten. About a quarter of those were measured as diffusivities, which we multiplied by our own heat capacities. For 19 oxide and nitride films the median was 0.8 too, but that range was 0.5 to 1.6, and it predicted the changes between one laboratory's films no better than assuming none. In–Zn and In–Ga–Zn oxides read 0.45 to 0.75, and no oxide of Hf or Zr could be checked. Other temperatures are nearly unchecked, and the cold values can be much lower still, as Si₃N₄'s was at 100 K.", "at_300_k_w_per_m_k": 0.533, "along_x_y_and_z_at_300_k_w_per_m_k": [0.542, 0.481, 0.575], "by_temperature_w_per_m_k": {"100 K": 0.322, "150 K": 0.406, "200 K": 0.462, "250 K": 0.502, "300 K": 0.533, "400 K": 0.576, "500 K": 0.605, "600 K": 0.624}}, "dielectric_response": {"method": "Perturbation theory in r²SCAN+rVV10 by our DFT code, on a shifted 2×2×2 mesh, with the ions' part from the harmonic modes at Γ. One soft mode can dominate that part in a cell.", "known_error": "These weren't themselves checked against measurements. In 356 oxide cells both constants were a median 2% above those of a method in VASP, whose static constant erred by about 25% against measured oxides. That one was 1.6 to 1.8 times too high for five of nine films with much La or Zr, and only 0.4 to 0.6 of the four highest measured constants, those of Nb₂O₅, SrTa₂O₆, LaLuO₃ and a bismuth borate.", "electronic_dielectric_constant": 2.2, "static_dielectric_constant": 6.04, "mean_born_charges_e": {"K": 1.17, "Na": 1.08, "O": -1.56, "P": 3.2, "Si": 3.0}}, "run_times": ["r²SCAN+rVV10 relaxation, perturbation theory with a field and Allen–Feldman sums in our DFT code (100 atoms): 569 s on 16 vCPUs (AMD EPYC)."]}